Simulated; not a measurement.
{"formula": "Sc3Co2Ge7", "space_group": "Cmmm", "property": "Bader charges", "method": {"name": "r²SCAN, with Bader's analysis of the density", "program": "our DFT code", "known_error": "In our tests on over 100 crystals, our DFT code's and VASP's mean charges of an element differed by 0.01 e in the median, and by about 0.3 e at most, in perchlorates, where our DFT code's match a calculation with all the electrons."}, "notes": ["Sites are numbered by element in the order of the structure's list, and are given only where an element's atoms differ by 0.05 e or more.", "A Bader charge is not an oxidation state: in a salt it's usually smaller, and in an alloy it also counts how the atoms share the space.", "Our own script averages the atoms' charges, and gives any maximum of the density on a bond between two like atoms of a non-metal or metalloid to those atoms.", "Electrons between the atoms, as in an electride, count as an atom's unless the density has a maximum there.", "The remaining notes are on the crystal's structure and ground state.", "r²SCAN puts the magnetic metals Cr, Fe and Co too low in energy beside many of their compounds, so one that has been made can seem unstable, most of all where that element is among its competing phases."], "structure": {"cell": {"a": 4.106, "b": 24.311, "c": 4.014}, "sites": [["Sc", "2a", 0, 0, 0], ["Sc", "4j", 0, 0.3161, 0.5], ["Co", "4i", 0, 0.1293, 0], ["Ge", "2c", 0.5, 0, 0.5], ["Ge", "4i", 0, 0.221, 0], ["Ge", "4i", 0, 0.4107, 0], ["Ge", "4j", 0, 0.0871, 0.5]], "relaxed_in": "r²SCAN", "starting_structure": "a calculated one from the Alexandria database"}, "values": {"mean_charges_e": {"Sc": 1.56, "Co": -0.6, "Ge": -0.5}, "charges_of_unlike_sites_e": {"Sc1": 1.52, "Sc2": 1.58, "Ge1": -0.59, "Ge2": -0.85, "Ge3": -0.32, "Ge4": -0.28}, "mean_basin_volumes_Å3": {"Sc": 11.7, "Co": 14.0, "Ge": 19.6}}, "ground_state": {"method": "r²SCAN", "program": "our DFT code", "energy_above_hull_meV_per_atom": 71, "magnetic_order": "none"}, "run_times": {"this_property": ["Our DFT code, r²SCAN single point with Bader charges (12 atoms, 528 k-points): 22 s on 16 vCPUs (AMD EPYC)."]}}